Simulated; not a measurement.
{"formula": "Dy(HCO2)3", "space_group": "R3m", "property": "electric field gradients and quadrupole couplings", "method": {"name": "r²SCAN", "program": "our DFT code", "known_error": "In our tests on 74 crystals, 83 quadrupole couplings of various elements lay typically 10% from the measured ones, and within 25% four times in five, though small ones can be far off."}, "notes": ["The gradients are for atoms at rest. Vzz is the tensor's principal value of largest size. A coupling is the size of eQVzz/h, for the isotope's tabulated quadrupole moment Q (Stone, IAEA, INDC(NDS)-0833, 2021). A site's number counts its element's sites in the structure's order.", "Our tests had no ²H. Where water or a CH₃, NH₃ or NH₄ group turns, a measured coupling is an average, and can be far smaller.", "Any hyperfine field from the 4f moments of Dy is left out.", "The remaining notes are on the crystal's structure and ground state.", "Dy is calculated as trivalent, with its 4f electrons held in the core, so their moment and levels are left out. Its PAW file is pslibrary's, regenerated with an added f projector that was set by agreement with VASP.", "The gap in r²SCAN is usually too narrow, but the 4f levels that are left out, above all Pr's and Tb's, can really lie inside a wide gap, and make the real one narrower still."], "caution": "Some of these results are doubtful; see the notes after them.", "structure": {"cell": {"a": 10.342, "c": 3.951}, "sites": [["Dy", "3a", 0, 0, 0], ["H", "9b", 0.1614, 0.8386, 0.4769], ["C", "9b", 0.1796, 0.8204, 0.2125], ["O", "9b", 0.1313, 0.8687, 0.9836], ["O", "9b", 0.2494, 0.7506, 0.1604]], "relaxed_in": "r²SCAN", "starting_structure": "a calculated one from the Open Quantum Materials Database"}, "values": {"sites": {"Dy": {"Vzz_1e21_V_per_m2": null}, "H": {"Vzz_1e21_V_per_m2": 2.38, "asymmetry": 0.06, "isotope": "2H", "quadrupole_coupling_size_MHz": 0.165, "highest_NQR_line_MHz": 0.126}, "C": {"Vzz_1e21_V_per_m2": 4.54, "asymmetry": 0.66}, "O1": {"Vzz_1e21_V_per_m2": -12.5, "asymmetry": 0.5, "Vzz_axis": "at 85° to its shortest bond (to C)", "isotope": "17O", "quadrupole_coupling_size_MHz": 7.71, "highest_NQR_line_MHz": 2.21}, "O2": {"Vzz_1e21_V_per_m2": -10.2, "asymmetry": 0.9, "Vzz_axis": "at 89° to its shortest bond (to C)", "isotope": "17O", "quadrupole_coupling_size_MHz": 6.29, "highest_NQR_line_MHz": 1.69}}}, "ground_state": {"method": "r²SCAN", "program": "our DFT code", "energy_above_hull_meV_per_atom": 129, "magnetic_order_without_4f_moments": "none"}, "notes_on_the_results": {"notes": ["In 10²¹ V/m², Vzz comes out as −0.53 (asymmetry 0.00) at Dy. That isn't given as a value, since the 4f electrons are frozen as a round shell, which leaves out their own gradient.", "By Löwdin's projections, O1's p orbital along the axis of Vzz holds 1.80 electrons, and the two across it 1.51 each on average; O2's p orbital along the axis of Vzz holds 1.78 electrons, and the two across it 1.52 each on average. These counts move charge from anions to cations, so they compare only between sites with like neighbours, and to about 0.03 electron. In our tests such counts followed large changes of a gradient, but not always those of about 10%.", "Where the asymmetry is near 1, Vzz's sign and axis say little."]}, "run_times": {"this_property": ["Our DFT code, r²SCAN single point with electric field gradients (13 atoms, 432 k-points): 16 s on 4 vCPUs (AMD EPYC).", "Our DFT code, r²SCAN single point (13 atoms, 432 k-points): 21 s on 4 vCPUs (AMD EPYC).", "Together these used 2.5 vCPU-minutes."]}}